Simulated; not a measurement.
{"series": "Two layers of MoSi₂N₄, parallel", "what_changes": "the density of added electrons", "about": "These values are gathered from the members' own records, and the series may have further members that aren't given here. A pair of members is compared in the methods that have both. The methods disagree on it if two put it in opposite orders, each by more than any stated margin, and it's otherwise too close to tell if one is within that margin. Signs are counted likewise. A percentage is null where the mean size is within the margin. Agreement between methods doesn't show that they're right.", "quantities": [{"quantity": "the potential's step in the first hollow (AbBcBbA BcCaCcB), in mV", "methods_and_checks": ["Plane-wave PAW DFT in VASP, for free-standing layers with static nuclei, each in its method's own structure. Each layer's type of structure is assumed, and it may never have been made in that form. A stacking's letters are its planes' sites from the bottom, with capitals for the anions and a space between layers. A step is the electrostatic potential in the vacuum above less that below. With carriers, r²SCAN+rVV10's steps are 38% off those measured in bilayers over one gate, and mostly too high. The atoms are held."], "members": [{"member": "−3×10¹³ electrons/cm²", "r²SCAN+rVV10": 12.7, "LDA": 15.0}, {"member": "−1×10¹³ electrons/cm²", "r²SCAN+rVV10": 38.4, "LDA": 42.7}, {"member": "−0.3×10¹³ electrons/cm²", "r²SCAN+rVV10": 85.2, "LDA": 91.9}, {"member": "0×10¹³ electrons/cm²", "r²SCAN+rVV10": 129.7, "LDA": 135.8}, {"member": "+0.3×10¹³ electrons/cm²", "r²SCAN+rVV10": 75.3, "LDA": 82.3}, {"member": "+1×10¹³ electrons/cm²", "r²SCAN+rVV10": 34.0, "LDA": 38.2}, {"member": "+3×10¹³ electrons/cm²", "r²SCAN+rVV10": 17.0, "LDA": 19.5}], "agreement": {"margin": 0.5, "all methods": {"on_each_member's_sign": {"agree": 7, "disagree": 0}, "on_each_pair's_order": {"agree": 21, "disagree": 0}}, "LDA against r²SCAN+rVV10": {"on_each_member's_sign": {"agree": 7, "disagree": 0}, "on_each_pair's_order": {"agree": 21, "disagree": 0}, "mean_difference": 4.73, "mean_absolute_difference_as_percent_of_the_mean_size": 8.4, "mean_absolute_difference_in_changes_between_members_as_percent_of_their_mean_size": 4.6}}}, {"quantity": "the energy of the bridge over the first hollow (AbBcBbA BcCaCcB), in meV per cell"}]}